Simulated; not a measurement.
{"formula": "PtS", "space_group": "P4_2/mmc", "property": "relaxed structure and ground state", "method": {"name": "r²SCAN+D3", "program": "dft", "in_general": "The crystal is relaxed with density functional theory in a plane-wave PAW code, using r²SCAN+D3, with spin. That is r²SCAN, a meta-GGA functional, with the D3(BJ) correction for dispersion forces. DFT starts from a learned potential's guess (PET-MAD or PET-OMat) where that lies near the starting structure, and from the starting structure too where the guess goes far. A few collinear magnetic orders are tried wherever a moment survives, and the relaxation keeps the starting symmetry unless such an order lowers it. All this is at 0 K, for perfectly ordered crystals, without zero-point energy, spin–orbit coupling or a Hubbard U. D3 adds an attraction between pairs of atoms, whose strength goes by their elements and their numbers of neighbours. It is used with Becke–Johnson damping and without its three-body term. D4 has one, but its pair terms differ too, since they depend on charges and have other fitted numbers. In the binding between layers, chains or molecules, that difference outweighed the triples in about half of 38 crystals that we compared. For some elements the pairs' strength can change abruptly with the number of neighbours, which put steps of up to 75 meV per atom in the energies of their measured crystals as we scaled the cells. Such steps turned up with Cr, Mn, Fe, Co, Ni, Ge, Mo, Tc, Ru, Pd, In, Sn, W, Re, Tl and Pb, though seldom with some of them."}, "values": {"volume_Å3_per_atom": 18.41, "density_g_per_cm3": 10.25, "formation_energy_eV_per_atom": -0.531, "band_gap_eV": 0.83, "least_direct_gap_eV": 0.83, "magnetic_order": "none"}, "structure": {"cell": {"a": 3.472, "c": 6.107}, "sites": [["Pt", "2c", 0, 0.5, 0], ["S", "2e", 0, 0, 0.25]], "relaxed_in": "r²SCAN+D3", "starting_structure": "a measured one from the Crystallography Open Database", "before_relaxation": {"space_group": "P4_2/mmc", "cell": {"a": 3.47, "c": 6.1}, "sites": [["Pt", "2c", 0, 0.5, 0], ["S", "2e", 0, 0, 0.25]]}}, "measured": ["Measured at an unlisted temperature: a = 3.470 Å and c = 6.100 Å (Bannister, Mineralogical Magazine and Journal of the Mineralogical Society, 1932; COD 1011334). Cells that old were often given in kX units, and so may be 0.2% too short. The relaxed volume is 0.2% larger."], "notes_on_the_results": {"notes": ["Relaxed PtS: space group P4_2/mmc, 4 atoms in the primitive cell, 18.41 Å³ per atom, 10.25 g/cm³", "Neighbours: Pt has 4 S at 2.31 Å [PtS₄ square, angles 83 to 97°]. S has 4 Pt at 2.31 Å. The shortest Pt–Pt distance is 3.47 Å.", "Formation energy: −0.531 eV per atom, from fcc Pt (space group Fm-3m) and orthorhombic S₈ (space group Fddd).", "Magnetism: no moments survive from a start with parallel spins.", "Band gap (r²SCAN+D3): 0.83 eV, direct, at M."]}, "run_times": {"this_calculation": ["r²SCAN+D3 single point, 3 runs (4 atoms): from 3 s (486 k-points) to 5 s (512 k-points) on 4 vCPUs, summing to 13 s.", "r²SCAN+D3 relaxation (4 atoms, 294 k-points, 4 steps): 6 s on 4 vCPUs (AMD EPYC).", "r²SCAN+D3 single point with band energies, 3 runs (4 atoms, 294 k-points): from 2 s (bands at 17 k-points) to 4 s (bands at 167 k-points) on 4 vCPUs (AMD EPYC), summing to 8 s.", "s-dftd3, D3 dispersion energies at several volumes (4 atoms): 1 s on 4 vCPUs (AMD EPYC).", "Together these used 1.9 vCPU-minutes."]}}